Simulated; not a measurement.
{"formula": "POCl2F", "space_group": "P2_1/c", "property": "effective masses", "method": {"name": "r²SCAN+rVV10 without spin–orbit coupling or phonons, as the bare bands' conductivity masses, averaged over each edge's carriers at 300 K", "program": "The DFT code and BoltzTraP2 26.3.1"}, "notes": ["A carrier's mass is the harmonic mean over directions.", "The distance to the next band is the least at one k-point, among the states within 0.1 eV of the edge.", "Coordinates of k are in the reciprocal axes of the conventional cell.", "The remaining notes are on the crystal's structure and ground state.", "In a crystal of molecules, the gap in r²SCAN+rVV10 was typically 35 to 45% narrower than by G₀W₀ in our tests."], "caution": "Some of these results are doubtful; see the notes after them.", "values": {"electron_mass_mₑ": 1.0, "electron_masses_by_direction_mₑ": {"along b": 0.91, "at 9° from [101]": 1.0, "at 7° from [10−1]": 1.1}, "electron_density_of_states_mass_mₑ": 0.95, "effective_density_of_conduction_states_at_300_K_per_cm3": 2.3e+19, "conduction_bottom_at": "Γ", "distance_to_the_next_conduction_band_eV": 0.41, "hole_mass_mₑ": 13, "hole_masses_by_direction_mₑ": {"along b": 7.5, "at 6° from [10−1]": 14, "at 4° from [101]": 33}, "hole_density_of_states_mass_mₑ": 14, "effective_density_of_valence_states_at_300_K_per_cm3": 1.3e+21, "valence_top_at": "near k = (0, 0.4, 0)", "distance_to_the_next_valence_band_eV": 0.0}, "structure": {"cell": {"a": 9.22, "b": 5.54, "c": 8.951, "beta": 115.46}, "sites": [["P", "4e", 0.2214, 0.1399, 0.0564], ["O", "4e", 0.2075, 0.0389, 0.1998], ["Cl", "4e", 0.1997, 0.5975, 0.3833], ["Cl", "4e", 0.4245, 0.1823, 0.608], ["F", "4e", 0.0931, 0.1688, 0.463]], "relaxed_in": "r²SCAN+rVV10", "starting_structure": "a calculated one from the Materials Project"}, "ground_state": {"method": "r²SCAN+rVV10", "program": "dft", "energy_above_hull_meV_per_atom": 11, "magnetic_order": "none"}, "notes_on_the_results": {"on_the_method": {"known_error": "We have no test on crystals of molecules or on bands as narrow as its holes', whose masses depend strongly on the functional, and whose real carriers often hop as small polarons."}}, "run_times": {"this_property": ["r²SCAN+rVV10 single point with band energies, 5 runs (20 atoms, 24 k-points): from 9 s (bands at 39 k-points) to 30 s (bands at 320 k-points) on 16 vCPUs (AMD EPYC), summing to 96 s.", "r²SCAN+rVV10 single point with band energies (20 atoms, 24 k-points, bands at 1 k-point): 12 s on 4 vCPUs (AMD EPYC).", "BoltzTraP2, band interpolation and Boltzmann transport (20 atoms, 10 bands, 475 irreducible k-points): 5 s on 4 vCPUs (AMD EPYC).", "Together these used 27 vCPU-minutes."]}}